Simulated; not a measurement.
{"formula": "KLiCeS3", "space_group": "P2_1/m", "property": "band gap", "method": {"name": "HSE06, without phonons or spin–orbit coupling, but for the values that name the coupling", "program": "dft", "known_error": "In our three tests on gaps that end in an empty f level, HSE06 without spin–orbit coupling lay 0 to 1.1 eV above the measured optical gap."}, "notes": ["HSE06's band edges were sought on its k-mesh, at points where the ground state's bands lie at or near their edges, and where its own levels pointed to a narrower gap. So a place that symmetry doesn't fix is usually taken from those bands, and is only rough.", "Coordinates of k are in the reciprocal axes of the conventional cell.", "The remaining notes are on the crystal's structure and ground state.", "r²SCAN leaves the 4f electron of trivalent Ce at the Fermi level, which can make an insulator a metal. A partly filled 4f shell has several states in r²SCAN, and a calculation can end in one that is up to 0.1 eV per atom above the lowest."], "caution": "The crystal's structure or ground state is in some doubt; see the notes after the results.", "values": {"band_gap_eV": 2.24, "gap_type": "indirect", "valence_top_at": "near k = (0.55, 0.09, −0.24)", "conduction_bottom_at": "zone-boundary point k = (0, 0.5, 0.5)", "least_direct_gap_eV": 2.38, "least_direct_gap_at": "near k = (0.55, 0.09, −0.24)", "band_gap_with_spin_orbit_eV": 2.15}, "structure": {"cell": {"a": 8.592, "b": 4.12, "c": 8.917, "beta": 104.28}, "sites": [["K", "2e", 0.2003, 0.25, 0.2479], ["Li", "2e", 0.08, 0.25, 0.591], ["Ce", "2e", 0.6788, 0.25, 0.1609], ["S", "2e", 0.1246, 0.25, 0.868], ["S", "2e", 0.5398, 0.25, 0.8433], ["S", "2e", 0.7985, 0.25, 0.4626]], "relaxed_in": "r²SCAN+rVV10", "starting_structure": "a calculated one from the Alexandria database"}, "ground_state": {"method": "r²SCAN+rVV10", "program": "dft", "energy_above_hull_meV_per_atom": 40, "band_gap_eV": 1.31, "magnetic_order": "none"}, "notes_on_the_results": {"notes": ["The gap with spin–orbit coupling is HSE06's, less the 0.09 eV that the coupling takes from the gap in r²SCAN on this structure.", "The remaining notes are on the crystal's structure and ground state.", "Its Ce comes out tetravalent, with no moment, which is doubtful in a compound without N, O, F or Cl: in our tests Ce was trivalent in all 30 such compounds that had a gap and a measured structure, though most of their formulas ask for that. So the real crystal, if it exists, may have moments on Ce, and then a narrower gap or none, whatever the method's usual error."]}, "run_times": {"this_property": ["HSE06 single point with band energies (12 atoms, 48 k-points, bands at 5 k-points): 2.4 min on 16 vCPUs (AMD EPYC).", "r²SCAN single point, 2 runs (12 atoms): 5 s (36 k-points) and 16 s (144 k-points) on 4 vCPUs (AMD EPYC).", "r²SCAN single point with band energies (12 atoms, 36 k-points, bands at 73 k-points): 5 s on 16 vCPUs (AMD EPYC).", "r²SCAN single point with band energies, 3 runs (12 atoms, 36 k-points): from 14 s to 16 s (both of those: bands at 15 k-points) on 4 vCPUs (Intel Xeon), summing to 46 s.", "r²SCAN+SOC single point with band energies (12 atoms, 36 k-points, with a search for the band edges over many further k-points): 8 s on 16 vCPUs (AMD EPYC).", "Together these used 46 vCPU-minutes.", "Of these, the runs added for a study of the band edges with spin–orbit coupling (methods run: r²SCAN, r²SCAN+SOC) used 7.9 vCPU-minutes.", "A calculation may also rest on runs that weren't added for it."]}}